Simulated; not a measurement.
{"formula": "SrCaO2", "space_group": "I4_1/amd", "property": "point defect", "of": {"defect": "N on O's site"}, "method": {"name": "HSE06 supercell at one k-point, with the atoms held where r²SCAN left them after a search in PBEsol, and corrected for its size, with a higher spin's energy counted from its closed shell's by a second code", "program": "VASP 6.6.1, with our DFT code for the band gap and the permittivities, our DFT code for the energy of a higher spin against its closed shell, and pydefect 0.10.1 for the correction", "known_error": "Only two deep acceptors' levels were checked, which were 0.06 and 0.13 eV deeper than measured. None of those checks against measurement had a state whose energy was counted from its closed shell's by a second code, as one is here."}, "notes": ["Charges from +3 to −1 were calculated, in a supercell of 64 atoms whose images lie 10.0 Å apart. There, at one mean-value k-point, away from Γ, VASP relaxed 20 defect structures with PBEsol, and then, with r²SCAN, the best at each charge that the defect held. A relaxation stops, often at its first step in the second functional, once it is predicted to gain under 4 meV more in the first or 8 meV in the second, and that gain is counted. One that runs out of steps may have up to 50 meV left. The size correction (after Kumagai and Oba) uses a static permittivity of 16 to 22 by axis.", "The remaining notes are on the crystal's structure and ground state.", "The gap in r²SCAN is typically 20 to 30% too narrow, by our tests."], "caution": "Some of these results are doubtful; see the notes after them.", "structure": {"origin_choice": 2, "cell": {"a": 5, "c": 9.926}, "sites": [["Sr", "4a", 0, 0.75, 0.125], ["Ca", "4b", 0, 0.25, 0.375], ["O", "8e", 0, 0.25, 0.1351]], "relaxed_in": "r²SCAN", "starting_structure": "a calculated one from the Alexandria database"}, "values": {"host_band_gap_eV": 5.02, "stable_charges": null, "transition_levels": [{"charges": "+3/+2", "above_valence_band_eV": null, "below_conduction_band_eV": null}, {"charges": "+2/0", "above_valence_band_eV": null, "below_conduction_band_eV": null}, {"charges": "0/-1", "above_valence_band_eV": 2.63, "below_conduction_band_eV": 2.39}]}, "ground_state": {"method": "r²SCAN", "program": "our DFT code", "energy_above_hull_meV_per_atom": 35, "magnetic_order": "none"}, "notes_on_the_results": {"notes": ["VASP then ran HSE06 on five of the defect's structures and on the perfect cell, with the atoms held. Those are the states that were stable in r²SCAN or might become so, and the hybrid hasn't tested any other charge. The valence-band top is the perfect cell's highest level, moved by r²SCAN's step from its k-point to the true top, and the gap of 5.0 eV is HSE06's by our DFT code.", "The level (0/−1) lies 2.63 eV above the valence-band top and 2.39 eV below the conduction-band bottom.", "At a charge of −1, it has 3 Ca at 2.33 to 2.43 Å and 3 Sr at 2.49 to 2.57 Å, where O had 3 Ca at 2.38 to 2.50 Å and 3 Sr at 2.50 to 2.58 Å. At a charge of 0, with one unpaired electron and 83% of the atoms' spin on one N, it has 3 Ca at 2.46 to 2.55 Å and 3 Sr at 2.51 to 2.64 Å, where O had 3 Ca at 2.38 to 2.50 Å and 3 Sr at 2.50 to 2.58 Å. At a charge of +2, with one unpaired electron and 66% of the atoms' spin on one N, it has 1 O at 1.40 Å, 2 Ca at 2.37 Å and 2 Sr at 2.66 Å, where O had 3 Ca at 2.38 to 2.50 Å and 3 Sr at 2.50 to 2.58 Å (of which 1 Sr is now 3.21 Å away and 1 Ca is now 3.28 Å away), and lies 0.8 Å off the site, and one O atom has moved 1.2 Å towards the defect's site. At a charge of +3, with two unpaired electrons and 84% of the atoms' spin on one N and one O, it has 1 O at 1.29 Å and 2 Ca at 2.32 Å, where O had 3 Ca at 2.38 to 2.50 Å and 3 Sr at 2.50 to 2.58 Å (of which 3 Sr are now 2.87 to 3.75 Å away and 1 Ca is now 3.78 Å away), and lies 1.3 Å off the site, and one O atom has moved 0.8 Å towards the defect's site.", "Where a closed shell's last filled and first empty orbitals lay close in energy and were at least partly localised, our DFT code relaxed it in r²SCAN both without spin and as a triplet. For the charge of +3, where they lay 0.30 eV apart, the triplet was then relaxed in VASP too, and there it lies 0.68 eV lower than the closed shell, and so takes its place. Our DFT code then ran HSE06 on both spins, each held at its own structure in r²SCAN. The higher spin's energy is VASP's for the closed shell plus our DFT code's difference, and its atoms' spins are our DFT code's, by Hirshfeld's partition. In HSE06 the triplet at +3 is 0.90 eV lower than the closed shell, and takes its place. No state with opposed spins and no net moment was sought.", "At a charge of +3, HSE06 leaves a force of 1.1 eV/Å, net of any in the perfect cell, on an atom, so that state might gain up to some tenths of an eV by relaxing.", "Each charge's spin was chosen at a k-point that splits degenerate levels, and in PBEsol unless another came close there or a triplet was run as above, so a higher one may be the true one. Only the nearest neighbours are listed, so longer bonds may be left out.", "HSE06 often makes so wide a gap too narrow, by a few tenths of an eV or, in the widest, by over 2 eV, so levels may lie further from one edge or both than is given, and one just inside the true gap may be missed.", "With two or more holes, this defect may have a lower structure than the search found, since the atoms around it can then bond or move in more ways than were tried. So the values that this is likeliest to change aren't given, and the others are for the structures that were found.", "The remaining notes are on the crystal's structure and ground state.", "Another structure of this formula, one from Alexandria in space group R-3m, lies 6 meV per atom below the crystal."]}, "run_times": {"this_property": ["Our DFT code, r²SCAN single point (8 atoms, 75 k-points): 4 s on 4 vCPUs (AMD EPYC).", "Our DFT code, HSE06 single point with band energies (8 atoms, 75 k-points, bands at 1 k-point): 17 s on 16 vCPUs (AMD EPYC).", "Our DFT code, r²SCAN single point with band energies (8 atoms, 147 k-points, bands at 4 k-points): 5 s on 4 vCPUs (AMD EPYC).", "Our DFT code, r²SCAN DFPT Γ-point phonons, permittivity and Born charges with their ground state (8 atoms, 75 k-points, further k-points of its own for the field's response): 26 s on 4 vCPUs (AMD EPYC).", "pydefect, finite-size charge corrections, 29 runs: 2 to 4 s each on 4 vCPUs, summing to 72 s.", "Our DFT code, r²SCAN relaxation of a supercell's atoms, to compare its spins, 2 runs (64 atoms, 1 k-point): 49 s (2 steps) and 2.1 min (spin-polarised, 3 steps) on 4 vCPUs (Intel Xeon).", "Our DFT code, HSE06 single point of a supercell, to compare its spins, 2 runs (64 atoms, 1 k-point): 7.5 min (spin-polarised) and 12 min on 4 vCPUs (Intel Xeon).", "Its runs, timed or not, include those on the perfect crystal, and the semilocal search for the defect's structures."]}}